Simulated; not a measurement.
{"step": "NH* + O* → OH* + N*", "face": "tetragonal WSi₂(112)", "about": "Part of a network of reactions for the thermal atomic layer deposition of WSi2 on itself. The slab was cut from the crystal at rev-vdW-DF2's lattice (a = 3.226, c = 7.858 Å), and is 8.4 Å thick, with its lowest 57% of atoms held and Si outermost. In rev-vdW-DF2 it had the lowest surface energy of 19 endings of 9 low-index faces that aren't polar, each in its smallest cell, at chemical potentials midway between those of the film's equilibria with its two neighbouring solids. In rev-vdW-DF2's tests of this slab with Cl, CO and an adatom, a finer k-mesh than the energies' moved an energy of adsorption by up to 0.005 eV (0.3%), a wider cell (where the site was the same) by 0.04 eV (2.4%), and more held layers by 0.09 eV (5.5%), where the percentages are of those energies' mean size. Its outer atoms shift off their symmetric places, in patterns that lie within 0.02 eV a cell of one another. The film is taken to be this form of the crystal, though it may grow in another, or be amorphous.", "method": "Plane-wave PAW DFT in our DFT code. rev-vdW-DF2 made the structures and vibrations, from starts that learned potentials proposed, and r²SCAN+rVV10, optB88-vdW and RPBE are single points on those structures. optB88-vdW is close kin to rev-vdW-DF2, so their agreement shows little, and RPBE has no dispersion, so it binds large fragments too weakly. A star marks what is adsorbed. Each fragment is alone in its cell on a clean face, where a film that grows is crowded and rough. Energies are electronic, with no zero-point energy unless they say so. The slab is W24Si60, with its lowest 48 atoms held, in a cell of 1.24 nm² by 22.5 Å, with a dipole correction. Its k-mesh is 2×2 shifted for structures and 3×3 for energies, which are extrapolated from a Gaussian smearing of 0.2 eV. Each energy had a search for lower electronic states. rev-vdW-DF2's also tested for a magnet, and the other methods have spin only where it found one. Wavenumbers are with the slab held still, so by the reduced mass the stretch of a bond to one of its atoms is too low, by up to about half where that atom is much the lighter. Reactants and products are each at their lowest found, and apart, from runs that aren't among those timed here. Atoms count as bonded within 1.22 times the sum of their covalent radii plus 0.1 Å, and hollows of different stacking aren't told apart.", "search": "The learned potential PET-MAD began 18 scans and 40 guesses with the bonds half made, and refined the lowest, which it also tried at 24 other places. Another learned potential climbed from 32 copies of the lowest tops. DFT tried 3 of the lowest paths, and a lower one may exist. Moves between sites and conformers are taken to be faster than the step. One calculator jumped between all these structures, which is the likely cause of any warning on its trajectory's energy.", "known_errors": ["Against 15 barriers of small molecules on Ru, Rh, Ir and NiAl, derived from measurements (three are those of functionals that match molecular beams, one of them RPBE), the mean absolute error was 0.41 eV (46% of the mean size) in rev-vdW-DF2, 0.50 (55%) in r²SCAN+rVV10, 0.35 (39%) in optB88-vdW and 0.16 (18%) in RPBE. On average rev-vdW-DF2 put the 7 from the gas 0.56 eV (77%) too low, the 5 splittings on the surface 0.29 eV (31%) too low and the 3 recombinations 0.28 eV (22%) too high. In rev-vdW-DF2, 29 differences between them of over 0.2 eV (0.87 on average) were 58% off, and 86% had the right sign. So rev-vdW-DF2 missed our pass mark (0.2 eV and 25%, with differences under 50% off and 85% right in sign). RPBE met it. Trends between faces are barely tested. No measured case had a halogen, a precursor or a large ligand, or was on Mo or a silicide.", "A random 162 steps were searched again on PET-MAD alone, about three times as hard and from another seed. In rev-vdW-DF2 its top was over 0.1 eV lower (about 14% of a typical barrier) in 24, and that much higher in 11. Only 10 of the lower ones were converged saddles that lead to the products, and those were at most 0.5 eV lower.", "As a test of the program alone, VASP made r²SCAN+rVV10 single points on the same structures for 1099 steps of smaller fragments without spin. Its barriers differed from our DFT code's by a mean 0.004 eV (0.6% of their mean size), and by at most 0.03."], "outcome": "The top is a saddle that was converged on DFT's forces, with a negative curvature along its mode. DFT relaxations from its two sides gave the structures before and after it. Those could stop at 0.05 eV/Å, so either may be a shelf and no true minimum.", "top_above_the_reactants_eV": {"rev-vdW-DF2": 0.71, "r²SCAN+rVV10": 0.84, "optB88-vdW": 0.74, "RPBE": 0.57, "range": "0.27 eV, 38% of their mean size (0.13 eV without RPBE)"}, "reaction_energy_eV": {"rev-vdW-DF2": 0.0, "r²SCAN+rVV10": 0.05, "optB88-vdW": 0.02, "RPBE": -0.24, "range": "0.29 eV, of values near zero (0.05 eV without RPBE)", "signs": "differ, but only by RPBE's"}, "rates": {"about": "By transition-state theory, at kT/h over the highest in free energy of the top and the two sides, with no tunnelling, diffusion or count of equivalent paths. Where two fragments meet, a constant is per site, and is to be multiplied by both coverages. The adsorbate's atoms vibrate harmonically on a rigid slab, with imaginary modes and those under 50 cm⁻¹ raised to that, which understates the entropy of what is loosely bound.", "°C": [200, 300, 400], "forward": {"rev-vdW-DF2_zero_point_change_to_the_top_eV": -0.14, "rev-vdW-DF2_prefactor_over_the_top_at_300_°C_per_s": "1.1e+13", "log10_rate_constant_per_s": {"rev-vdW-DF2": [6.9, 8.0, 8.8], "r²SCAN+rVV10": [5.6, 6.9, 7.9], "optB88-vdW": [6.5, 7.7, 8.5], "RPBE": [8.4, 9.2, 9.8], "range": [2.8, 2.3, 1.9], "range_without_RPBE": [1.3, 1.1, 0.9]}}, "backward": {"rev-vdW-DF2_zero_point_change_to_the_top_eV": -0.11, "rev-vdW-DF2_prefactor_over_the_top_at_300_°C_per_s": "2.5e+12", "log10_rate_constant_per_s": {"rev-vdW-DF2": [6.0, 7.1, 7.9], "r²SCAN+rVV10": [5.2, 6.5, 7.4], "optB88-vdW": [5.9, 7.0, 7.8], "RPBE": [5.0, 6.3, 7.2], "range": [1.0, 0.8, 0.7], "range_without_RPBE": [0.8, 0.6, 0.5]}}}, "in_rev-vdW-DF2": {"apart": {"NH*": "N to 2 Si and 1 W", "O*": "O to 2 Si", "N*": "N to 2 Si and 1 W", "OH*": "O to 1 Si"}, "along_the_path": {"before": {"eV_against_the_top_on_the_structures_mesh": -0.23, "parting_N1–H2_Å": 1.03, "forming_H2–O3_Å": 2.53, "bonded": "N to 2 Si and 1 W; O to 1 Si"}, "top": {"eV_against_the_top_on_the_structures_mesh": 0.0, "parting_N1–H2_Å": 1.24, "forming_H2–O3_Å": 1.38, "bonded": "N to 2 Si and 1 W; O to 1 Si"}, "after": {"eV_against_the_top_on_the_structures_mesh": -0.79, "parting_N1–H2_Å": 2.95, "forming_H2–O3_Å": 0.97, "bonded": "N to 2 Si and 1 W; O to 1 Si"}}, "at_the_top": {"bonds_to_the_slab_Å": {"N1–Si(s)": [1.78, 1.82], "N1–W(s)": [2.24], "O3–Si(s)": [1.6]}, "own_bonds_Å": {"N1–H2": 1.24}, "bader_charge_e": -2.79, "bader_charges_e": {"N1": -1.92, "H2": 0.54, "O3": -1.41}, "work_function_eV": {"clean": 4.63, "with_it": 5.01}, "d_band_centre_of_the_bonded_atoms_when_clean_eV": -0.31, "largest_move_of_a_slab_atom_Å": 0.63, "wavenumbers_cm-1": "1154i 157 301 416 598 670 785 1236 1380", "structure_Å": "N1 0.00 0.00 0.50; H2 -0.59 -0.82 1.20; O3 -1.35 -1.90 1.59; W(s) 0.03 -1.33 -1.30; Si(s) -0.92 1.19 -0.46; Si(s) 1.77 0.13 0.09; Si(s) -1.73 -2.51 0.16"}}, "doubts": ["Some of these results are doubtful; see the notes after them."], "notes_on_the_results": {"doubts": ["O* moves distant atoms of the slab by up to 0.49 Å, so its energy may include a change of the face itself."]}, "run_times": ["a search for a fragment's poses with the learned potential PET-MAD (86 atoms): 116 s on 16 vCPUs (Intel Xeon).", "a search for a step's saddles with the learned potential PET-MAD (87 atoms): 1,194 s on 16 vCPUs (Intel Xeon).", "rev-vdW-DF2 search for a saddle and its ends in our DFT code, with the learned potential PET-MAD choosing the steps (87 atoms): 1,381 s on 16 vCPUs (Intel Xeon).", "rev-vdW-DF2 relaxation of a slab in our DFT code (84 atoms): 26 s on 16 vCPUs (AMD EPYC).", "rev-vdW-DF2 single point on a slab in our DFT code, with a search for lower electronic states, 3 runs (84 to 87 atoms): 18 to 603 s each on 16 vCPUs (AMD EPYC, Intel Xeon).", "r²SCAN+rVV10 single point on a slab in our DFT code, with a search for lower electronic states, 2 runs (84 to 87 atoms): 68 to 79 s each on 16 vCPUs (AMD EPYC).", "optB88-vdW single point on a slab in our DFT code, with a search for lower electronic states, 2 runs (84 to 87 atoms): 23 to 41 s each on 16 vCPUs (AMD EPYC, Intel Xeon).", "RPBE single point on a slab in our DFT code, with a search for lower electronic states, 2 runs (84 to 87 atoms): 18 to 36 s each on 16 vCPUs (AMD EPYC, Intel Xeon).", "searches for saddles and their ends with a learned potential, and not DFT (87 atoms): 24 s on one shared H100.", "rev-vdW-DF2 force constants of an adsorbate by finite differences in our DFT code (87 atoms): 490 s on 16 vCPUs (Intel Xeon)."]}